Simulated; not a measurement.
{"formula": "AgGa2AsSe2", "space_group": "I-4m2", "property": "point defect", "of": {"defect": "Mg on Ga's site"}, "method": {"name": "HSE06 supercell at one k-point, with the atoms held where r²SCAN+rVV10 left them after a search in PBEsol, and corrected for its size", "program": "VASP 6.6.1, with our DFT code for the band gap and the permittivities, and pydefect 0.10.1 for the correction", "known_error": "Only two deep acceptors' levels were checked, which were 0.06 and 0.13 eV deeper than measured."}, "notes": ["Charges from +1 to −1 were calculated, in a supercell of 54 atoms whose images lie 11.9 Å apart. There, at one mean-value k-point, away from Γ, VASP relaxed eight defect structures with PBEsol, and then, with r²SCAN+rVV10, the best at each charge that the defect held. A relaxation stops, often at its first step in the second functional, once it is predicted to gain under 4 meV more in the first or 8 meV in the second, and that gain is counted. One that runs out of steps may have up to 50 meV left. The size correction (after Kumagai and Oba) uses a static permittivity of 9.8 to 11.4 by axis, from our DFT code's perturbation theory with r²SCAN. That functional gives this crystal a direct gap of only 0.40 eV, so the permittivity is a rough one, from a coarse k-mesh that avoids the points of high symmetry.", "Only the nearest neighbours are listed, so longer bonds may be left out.", "The remaining notes are on the crystal's structure and ground state.", "r²SCAN+rVV10 puts Cu's and Ag's filled d levels too high, so such a compound's gap is typically 0.6 to 1.1 eV too narrow, and can close."], "caution": "Some of these results are doubtful; see the notes after them.", "structure": {"cell": {"a": 3.963, "c": 18.236}, "sites": [["Ag", "2a", 0, 0, 0], ["Ga", "4e", 0, 0, 0.3273], ["As", "2c", 0, 0.5, 0.25], ["Se", "4f", 0, 0.5, 0.5946]], "relaxed_in": "r²SCAN+rVV10", "starting_structure": "a calculated one, made by putting other elements into a structure from the Materials Project or the Crystallography Open Database and relaxing it with the learned potential PET-OMat"}, "values": {"host_band_gap_eV": 0.92}, "ground_state": {"method": "r²SCAN+rVV10", "program": "our DFT code", "energy_above_hull_meV_per_atom": 24, "magnetic_order": "none"}, "notes_on_the_results": {"notes": ["VASP then ran HSE06 on two of the defect's structures and on the perfect cell, with the atoms held. Those are the states that were stable in r²SCAN or might become so, and the hybrid hasn't tested any other charge. The valence-band top is the perfect cell's highest level, moved by r²SCAN's step from its k-point to the true top, and the gap of 0.9 eV is HSE06's by our DFT code.", "A carrier is widely spread in the hybrid. In so small a cell its exchange with itself and the size correction then make its level too deep, so that isn't settled. In our tests such acceptors came out 0.15 to 0.35 eV deeper than measured.", "As the Fermi level rises through the gap, the defect's charge goes from 0 to −1. (0/−1) isn't settled, and came out 0.06 eV above the valence-band top and 0.85 eV below the conduction-band bottom. No positive state was found to be stable in the gap.", "Counting from the valence-band top, the study from r²SCAN+rVV10's energies, in the same gap, has (0/−1) not settled.", "At a charge of −1, it has 2 Se at 2.50 Å and 2 As at 2.56 Å, where Ga had 2 As at 2.43 Å and 2 Se at 2.44 Å, and lies 0.4 Å off the site. At a charge of 0, with one unpaired electron, it has 2 Se at 2.51 Å and 2 As at 2.56 Å, where Ga had 2 As at 2.43 Å and 2 Se at 2.44 Å, and lies 0.3 Å off the site.", "At a charge of 0 a carrier has a wide orbital, which in so small a cell gains up to 0.10 eV too much by exchange with itself, so it may be bound that much less."]}, "run_times": {"this_property": ["Our DFT code, r²SCAN single point, 2 runs (6 atoms): 11 s (256 k-points) and 16 s (64 k-points) on 4 vCPUs.", "Our DFT code, r²SCAN single point with band energies, 4 runs (6 atoms): from 9 s (243 k-points, bands at 3 k-points) to 15 s (243 k-points, bands at 87 k-points) on 4 vCPUs, summing to 43 s.", "Our DFT code, HSE06 single point, 2 runs (6 atoms, 147 k-points): 32 to 40 s each on 16 vCPUs (AMD EPYC).", "Our DFT code, r²SCAN DFPT permittivity and Born charges with their ground state (6 atoms, 64 k-points): 4.3 min on 4 vCPUs (AMD EPYC).", "Our DFT code, r²SCAN DFPT Γ-point phonons with their ground state (6 atoms, 64 k-points): 12 min on 4 vCPUs (AMD EPYC).", "pydefect, finite-size charge corrections, 12 runs: 3 to 4 s each on 4 vCPUs (AMD EPYC), summing to 37 s.", "Its runs, timed or not, include those on the perfect crystal, and the semilocal search for the defect's structures."]}}